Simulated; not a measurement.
{"formula": "CdZnTe2", "space_group": "Cm", "property": "electric field gradients and quadrupole couplings", "method": {"name": "r²SCAN+rVV10", "program": "dft", "known_error": "In our tests on 74 crystals, 83 quadrupole couplings of various elements lay typically 10% from the measured ones, and within 25% four times in five, though small ones can be far off."}, "notes": ["The gradients are for atoms at rest. Vzz is the tensor's principal value of largest size. A coupling is the size of eQVzz/h, for the isotope's tabulated quadrupole moment Q (Stone, IAEA, INDC(NDS)-0833, 2021). A site's number counts its element's sites in the structure's order.", "Spin–orbit coupling is left out, which can move the gradients at and beside Te. In our tests it moved some heavy elements' by next to nothing, and Bi's in Bi₂Se₃ by over half.", "The remaining notes are on the crystal's structure and ground state.", "The gap in r²SCAN+rVV10 is typically 20 to 30% too narrow, by our tests.", "With spin–orbit coupling a gap in r²SCAN+rVV10 is usually too narrow, so it needn't be nearer the real one than the gap without."], "caution": "Some of these results are doubtful; see the notes after them.", "structure": {"cell": {"a": 16.469, "b": 4.433, "c": 7.714, "beta": 117.39}, "sites": [["Cd", "2a", 0, 0, 0], ["Cd", "2a", 0.2414, 0, 0.9093], ["Zn", "2a", 0.4921, 0, 0.4873], ["Zn", "2a", 0.7496, 0, 0.4172], ["Te", "2a", 0.0501, 0, 0.6985], ["Te", "2a", 0.3097, 0, 0.3185], ["Te", "2a", 0.5676, 0, 0.248], ["Te", "2a", 0.8088, 0, 0.7966]], "relaxed_in": "r²SCAN+rVV10", "starting_structure": "a calculated one from the Alexandria database"}, "values": {"sites": {"Cd1": {"Vzz_1e21_V_per_m2": -2.6, "asymmetry": 0.35}, "Cd2": {"Vzz_1e21_V_per_m2": -0.45, "asymmetry": 0.07}, "Zn1": {"Vzz_1e21_V_per_m2": 1.12, "asymmetry": 0.27, "Vzz_axis": "at 57° to its shortest bond (to Te)", "isotope": "67Zn", "quadrupole_coupling_size_MHz": 3.3, "highest_NQR_line_MHz": 0.975}, "Zn2": {"Vzz_1e21_V_per_m2": -0.55, "asymmetry": 0.36, "Vzz_axis": "towards a neighbouring Te", "isotope": "67Zn", "quadrupole_coupling_size_MHz": 1.63, "highest_NQR_line_MHz": 0.476}, "Te1": {"Vzz_1e21_V_per_m2": -6.04, "asymmetry": 0.0}, "Te2": {"Vzz_1e21_V_per_m2": -3.01, "asymmetry": 0.03}, "Te3": {"Vzz_1e21_V_per_m2": 5.33, "asymmetry": 0.85}, "Te4": {"Vzz_1e21_V_per_m2": -4.35, "asymmetry": 0.72}}}, "ground_state": {"method": "r²SCAN+rVV10", "program": "dft", "energy_above_hull_meV_per_atom": 19, "magnetic_order": "none"}, "notes_on_the_results": {"notes": ["Where the asymmetry is near 1, Vzz's sign and axis say little.", "The remaining notes are on the crystal's structure and ground state.", "Another structure of this formula, one from the Materials Project in space group I-42d, lies 15 meV per atom below the crystal."]}, "run_times": {"this_property": ["r²SCAN+rVV10 single point with electric field gradients (8 atoms, 160 k-points): 45 s on 4 vCPUs (AMD EPYC)."]}}